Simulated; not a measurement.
{"formula": "TlThBr5", "space_group": "Immm", "property": "refractive index and optical absorption", "method": {"name": "r²SCAN+rVV10 by independent particles, moved to HSE06's gap, without excitons, local fields, phonons or spin–orbit coupling", "program": "dft", "known_error": "In our tests on 54 crystals with direct gaps over 1.2 eV, it missed the refractive index measured below the gap by 3% on average, while Abbe numbers were about a quarter too high, and absorption near the edge was often only half the measured."}, "notes": ["If p, d or f levels of Tl form a band edge, spin–orbit coupling mixes them, which can brighten a weak or forbidden transition, though not one that parity forbids, and can shrink the spread between polarisations.", "The onsets share the error of HSE06's gap. In our tests on ten halides of Tl or Pb, HSE06 without spin–orbit coupling missed the measured gap by 0.3 eV on average, either way.", "In our tests on five halides of Tl or Pb, HSE06's gap with the coupling was 0.4 to 1.0 eV narrower than the measured one.", "Coordinates of k are in the reciprocal axes of the conventional cell.", "The remaining notes are on the crystal's structure and ground state.", "Without spin–orbit coupling, the gap in r²SCAN+rVV10 of a halide of Tl or Pb is typically about 10% too narrow.", "With spin–orbit coupling a gap in r²SCAN+rVV10 is usually too narrow, so it needn't be nearer the real one than the gap without."], "caution": "Some of these results are doubtful; see the notes after them.", "structure": {"cell": {"a": 5.795, "b": 9.232, "c": 11.994}, "sites": [["Tl", "2a", 0, 0, 0], ["Th", "2c", 0.5, 0.5, 0], ["Br", "2d", 0.5, 0, 0.5], ["Br", "4h", 0, 0.3047, 0.5], ["Br", "4i", 0, 0, 0.2679]], "relaxed_in": "r²SCAN+rVV10", "starting_structure": "a calculated one from the Alexandria database"}, "values": {"refractive_index_at_long_wavelengths": 1.81, "electronic_permittivity": 3.27, "refractive_index_at_589_nm": 1.86, "refractive_index_at_589_nm_by_polarisation": {"along a": 1.84, "along b": 1.84, "along c": 1.91}, "birefringence_at_long_wavelengths": 0.056, "birefringence_at_589_nm": 0.064, "abbe_number": 21, "onset_of_direct_absorption_at_1_per_μm_eV": 4.49, "onset_above_band_gap_eV": 0.54, "onset_of_direct_absorption_at_10_per_μm_eV": 4.97, "direct_absorption_at_589_nm_per_μm": 0, "efficiency_of_an_ideal_solar_cell_0.5_μm_thick_by_direct_absorption_percent": 0.0}, "ground_state": {"method": "r²SCAN+rVV10", "program": "dft", "energy_above_hull_meV_per_atom": 141, "magnetic_order": "none"}, "notes_on_the_results": {"notes": ["Every transition is moved up by 0.60 eV, which makes the least direct gap 4.39 eV, as in HSE06. The band gap in HSE06 is 3.95 eV, and without phonons nothing is absorbed between the two.", "The transition across r²SCAN+rVV10's least direct gap, at the zone-boundary point k = (0.5, 0.5, 0.5), is weak: its Kane energy 2|p|²/m is 0.21 eV, as a mean over polarisations (0.62 along a, 0.00 along b and 0.00 along c). The first transition at that point whose mean Kane energy is 1 eV or more lies 1.27 eV higher.", "Some polarisation reaches 1 per μm at 4.40 eV, and at 4.55 eV all of them do, a spread of 0.16 eV. By axis, it is first reached at 4.40 eV along a, 4.52 eV along b and 4.55 eV along c.", "Up to 11 eV, the mean ε₂, smoothed by 0.1 eV, has peaks of 6.1 at 6.4 eV and 2.4 at 9.1 eV.", "Spin–orbit coupling, which is left out, narrows the least direct gap by 0.19 eV, and may move the onsets by as much."]}, "run_times": {"this_property": ["HSE06 single point with band energies (7 atoms, 24 k-points, bands at 4 k-points): 9 s on 16 vCPUs (Intel Xeon).", "r²SCAN+rVV10 single point with independent-particle optics (7 atoms, 72 k-points, 36-point k-mesh for the optics, 95 bands, k·p interpolation between the k-points): 28 s on 4 vCPUs (Intel Xeon).", "r²SCAN+rVV10 single point with independent-particle optics (7 atoms, 72 k-points, 1 k-point for the optics, 36 empty bands): 37 s on 4 vCPUs (Intel Xeon).", "Together these used 6.7 vCPU-minutes."]}}